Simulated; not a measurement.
{"formula": "Si3N4", "crystal": "β-Si3N4", "space_group": "P6_3/m", "property": "how much a point defect lowers the lattice thermal conductivity", "of": {"defect": "B on Si's site", "site": "6h (0.1754, 0.406, 0.25)", "charge": 0, "unpaired_electrons": 1, "guest's_distance_from_that_site_in_r²SCAN_Å": 0.12, "masses_amu": {"B": 10.8, "Si": 28.1}, "1e20_per_cm3_as_percent_of_the_atoms": 0.1}, "series": ["Defects on Si's site in β-Si3N4, at a charge of 0, as scatterers of heat", "B on Si's site in β-Si3N4, at each charge, as a scatterer of heat", "B on Si's site in different crystals, at a charge of 0, as a scatterer of heat"], "method": {"programs": "VASP 6.6.1 for the forces, phono3py 4.13 for three-phonon scattering and the Boltzmann equation, FourPhonon 1.3 for four-phonon scattering, and our own scripts for the sum over the three lowest branches, isotope scattering (by Tamura's formula), relaxations, force constants and T-matrix", "steps": ["The defect's spin and starting structure were taken from a separate search of ours in VASP, among several structures. By that search's energies in r²SCAN, set against HSE06's band edges, this is its stable charge for Fermi levels from 0 to 1.03 eV above the valence-band top, in a gap of 5.77 eV.", "It was relaxed in r²SCAN in supercells of 84 and 210 sites, and from r²SCAN's structure in HSE06 and in PBEsol in 84, each at that method's own lattice constants, with its spin held. Its distances and stretching constants are given for the large supercell in r²SCAN, and for the small one in the other two. ", "In each of those, force constants were calculated for the guest and its first neighbours, and for any far-moved or spin-bearing atoms and their neighbours, by moves of ±0.02 Å, with symmetry used for equivalent atoms. In r²SCAN's small supercell that was done for the nearest 17 atoms, out to about the second neighbours, and every method takes the outer ones' part from there. HSE06 and PBEsol take the change from the small supercell to the large one from r²SCAN. Further out, to about 9 Å, the change in the force constants comes from the defect's strain and the pure crystal's third-order constants.", "Each phonon's rate of scattering is the T-matrix's, which holds to all orders for one defect in an endless crystal (after Mingo and others, 2010). It's averaged over the defect's orientations, multiplied by the concentration, and added to the phonon's other rates. A rate that is given for a frequency is a weighted mean over the phonons within about 12% of it, each scaled to it as the fourth power (or within about 20% and as the square, for the pure crystal's). So near a sharp resonance it can be far from the rate at that very frequency. Mass and bonds interfere, so their separate parts don't add up to the whole. A resonance here is a frequency at which one scattering channel's phase shift rises through an odd multiple of π/2, where that channel scatters as strongly as it can. It may be sharp or very broad, and is counted only if the shift goes on by at least 0.1π before it falls back. The shifts are found with the crystal's spectrum smoothed over about 0.2% of its highest frequency, so a resonance that needs a sharper feature of that spectrum, such as a flat band's edge, isn't counted. In 200 tests on coarser grids of frequencies and wavevectors, 96% gave the same result within 3%. In the others the lowest resonance moved by up to 60%, or was found on only one grid.", "The pure crystal was relaxed in each method, at 0 K and with no thermal expansion. HSE06's was relaxed in r²SCAN with the hybrid's change in the forces and stress added, as found in a supercell of 84 atoms.", "Its harmonic force constants come from moving each atom by ±0.02 Å, in r²SCAN in a supercell of 210 atoms. HSE06's and PBEsol's are those, plus the method's own difference from r²SCAN in 84 atoms. Each supercell has one k-point, away from Γ, and a cutoff of 420 eV. The dipoles' long-range part has VASP's Born charges in PBEsol, and the electronic permittivity in r²SCAN from our DFT code. It's multiplied by 1.01 in HSE06 and 0.93 in PBEsol, as fitted to their distant force constants.", "Its third- and fourth-order constants were fitted to the forces in small, randomly shaken supercells, in r²SCAN and in PBEsol. HSE06 has no fit of its own. It takes r²SCAN's, with the third order multiplied by 1.01, the ratio of the two methods' cubic forces in one shaken supercell.", "The conductivity is the lattice's alone, with three-phonon, four-phonon and natural isotope scattering, and is a mean over directions unless one is named. Relaxation times were summed over a mesh of 1,701 wavevectors, except in the three lowest branches, which our own script summed over 6,000 distinct ones that crowd towards Γ. There the three- and four-phonon rates are interpolated, with the three-phonon ones near Γ calculated on meshes two and four times as fine. For longer waves than were calculated, both are taken to fall as the square of the frequency. What the full solution of the Boltzmann equation adds to the relaxation times' result was taken from a mesh of 275 wavevectors, and the tunnelling between branches was added."], "known_error": "This method missed our pass mark against measurements at 300 K. For 11 impurities that give few free carriers, r²SCAN's added thermal resistivity is typically off by a factor of 1.6, either way, where the mark was 1.5. The worst three are off by 2.5 to 3, and the conductivity itself typically by 22%. Of 21 pairs of their samples that differ clearly, 15 are in the right order. A twelfth impurity gave no result. The change in the force constants is cut off beyond the nearest atoms, in every method alike. Against r²SCAN's own forces for a frozen sound wave, on ten dopants, that put the bonds' part of the scattering off by about 10% in the middle of the acoustic band, and by a typical factor of 1.5 (2.7 at worst) at the lowest frequencies tested, either way. Against published calculations of 12 defects, r²SCAN's added resistivity is within 40% for nine. For three shallow dopants it's about two to four times smaller than theirs, which we haven't explained."}, "results": {"r²SCAN": {"mean_conductivity_at_300_K_W_per_m_K": {"pure": 208, "1e17 per cm³": 208, "1e18 per cm³": 207, "1e19 per cm³": 198, "1e20 per cm³": 154, "1e21 per cm³": 80.7}, "defects_per_cm3_that_lower_it_by": {"a tenth": 2.5e+19, "half": 4.6e+20}, "with_1e20_defects_per_cm3": {"fall_at_300_K_percent": 26, "conductivity_at_300_K_with_part_of_the_scattering_W_per_m_K": {"the change of mass alone": 185, "the change of the bonds alone": 148}, "other_conductivities_W_per_m_K": {"across c, at 300 K": {"pure": 143, "with_defects": 112}, "along c, at 300 K": {"pure": 337, "with_defects": 237}, "at 200 K": {"pure": 395, "with_defects": 254}, "at 400 K": {"pure": 137, "with_defects": 110}, "at 600 K": {"pure": 80.8, "with_defects": 69.9}, "with boundaries that limit free paths to 20 nm, at 300 K": {"pure": 25.1, "with_defects": 20.7}, "with boundaries that limit free paths to 100 nm, at 300 K": {"pure": 66.8, "with_defects": 48.0}, "with boundaries that limit free paths to 1000 nm, at 300 K": {"pure": 143, "with_defects": 98.5}}, "below_which_half_of_the_heat_is_carried_by_relaxation_times_at_300_K": {"frequency_THz": {"pure": 5.0}, "free_path_nm": {"pure": 260}}, "mean_scattering_rates_of_phonons_at_300_K_per_ns": {"2 THz": {"by_the_defects": 0.16, "by_their_mass_alone": 0.047, "by_their_bonds_alone": 0.14, "in_the_pure_crystal": 5.8}, "3 THz": {"by_the_defects": 0.94, "by_their_mass_alone": 0.3, "by_their_bonds_alone": 1.1, "in_the_pure_crystal": 13}, "4 THz": {"by_the_defects": 2.1, "by_their_mass_alone": 0.72, "by_their_bonds_alone": 2.5, "in_the_pure_crystal": 17}, "6 THz": {"by_the_defects": 22, "by_their_mass_alone": 3.8, "by_their_bonds_alone": 54, "in_the_pure_crystal": 37}, "8 THz": {"by_the_defects": 66, "by_their_mass_alone": 13, "by_their_bonds_alone": 72, "in_the_pure_crystal": 52}, "12 THz": {"by_the_defects": 82, "by_their_mass_alone": 22, "by_their_bonds_alone": 70, "in_the_pure_crystal": 86}}}, "lowest_resonance": "none up to 14 THz, below which over 90% of the pure crystal's heat is carried", "the_guest's_neighbours": [{"to": "1 N", "distance_Å": 1.58, "stretching_constant_eV_per_Å2": 6.5}, {"to": "2 N", "distance_Å": 1.59, "stretching_constant_eV_per_Å2": 6.1}, {"to": "1 N", "distance_Å": 1.72, "stretching_constant_eV_per_Å2": -0.7}], "Si's_neighbours_in_the_pure_crystal": [{"to": "4 N", "distance_Å": 1.73, "stretching_constant_eV_per_Å2": 15.8}], "principal_stiffnesses_against_moving_that_atom_alone_eV_per_Å2": {"B": [11.0, 23.5, 23.8], "Si in the pure crystal": [33.6, 36.5, 38.8]}}, "HSE06": {"mean_conductivity_at_300_K_W_per_m_K": {"pure": 207, "1e17 per cm³": 207, "1e18 per cm³": 206, "1e19 per cm³": 197, "1e20 per cm³": 152, "1e21 per cm³": 80.1}, "defects_per_cm3_that_lower_it_by": {"a tenth": 2.3e+19, "half": 4.5e+20}, "with_1e20_defects_per_cm3": {"fall_at_300_K_percent": 27, "added_thermal_resistivity_at_300_K_m_K_per_kW": 1.8, "conductivity_at_300_K_with_part_of_the_scattering_W_per_m_K": {"the change of mass alone": 184, "the change of the bonds alone": 147}, "other_conductivities_W_per_m_K": {"across c, at 300 K": {"pure": 143, "with_defects": 112}, "along c, at 300 K": {"pure": 336, "with_defects": 231}, "at 200 K": {"pure": 391, "with_defects": 249}, "at 400 K": {"pure": 137, "with_defects": 109}, "at 600 K": {"pure": 81.0, "with_defects": 69.7}, "with boundaries that limit free paths to 20 nm, at 300 K": {"pure": 25.3, "with_defects": 20.7}, "with boundaries that limit free paths to 100 nm, at 300 K": {"pure": 67.2, "with_defects": 47.8}, "with boundaries that limit free paths to 1000 nm, at 300 K": {"pure": 143, "with_defects": 97.6}}, "below_which_half_of_the_heat_is_carried_by_relaxation_times_at_300_K": {"frequency_THz": {"pure": 5.0}, "free_path_nm": {"pure": 260}}, "mean_scattering_rates_of_phonons_at_300_K_per_ns": {"2 THz": {"by_the_defects": 0.15, "by_their_mass_alone": 0.046, "by_their_bonds_alone": 0.12, "in_the_pure_crystal": 6.0}, "3 THz": {"by_the_defects": 0.91, "by_their_mass_alone": 0.3, "by_their_bonds_alone": 0.96, "in_the_pure_crystal": 13}, "4 THz": {"by_the_defects": 2.1, "by_their_mass_alone": 0.72, "by_their_bonds_alone": 2.3, "in_the_pure_crystal": 17}, "6 THz": {"by_the_defects": 23, "by_their_mass_alone": 3.8, "by_their_bonds_alone": 50, "in_the_pure_crystal": 37}, "8 THz": {"by_the_defects": 71, "by_their_mass_alone": 13, "by_their_bonds_alone": 81, "in_the_pure_crystal": 53}, "12 THz": {"by_the_defects": 85, "by_their_mass_alone": 22, "by_their_bonds_alone": 76, "in_the_pure_crystal": 86}}}, "lowest_resonance": "none up to 14 THz, below which over 90% of the pure crystal's heat is carried", "the_guest's_neighbours": [{"to": "3 N", "distance_Å": 1.58, "stretching_constant_eV_per_Å2": 7.3}, {"to": "1 N"}], "Si's_neighbours_in_the_pure_crystal": [{"to": "4 N", "distance_Å": 1.73, "stretching_constant_eV_per_Å2": 16.1}], "principal_stiffnesses_against_moving_that_atom_alone_eV_per_Å2": {"B": [11.8, 25.2, 25.9], "Si in the pure crystal": [33.9, 37.0, 39.3]}}, "PBEsol": {"mean_conductivity_at_300_K_W_per_m_K": {"pure": 165, "1e17 per cm³": 165, "1e18 per cm³": 164, "1e19 per cm³": 158, "1e20 per cm³": 122, "1e21 per cm³": 58.2}, "defects_per_cm3_that_lower_it_by": {"a tenth": 2.7e+19, "half": 4e+20}, "with_1e20_defects_per_cm3": {"fall_at_300_K_percent": 26, "added_thermal_resistivity_at_300_K_m_K_per_kW": 2.1, "conductivity_at_300_K_with_part_of_the_scattering_W_per_m_K": {"the change of mass alone": 149, "the change of the bonds alone": 120}, "other_conductivities_W_per_m_K": {"across c, at 300 K": {"pure": 113, "with_defects": 87.5}, "along c, at 300 K": {"pure": 267, "with_defects": 191}, "at 200 K": {"pure": 306, "with_defects": 192}, "at 400 K": {"pure": 110, "with_defects": 88.6}, "at 600 K": {"pure": 65.5, "with_defects": 57.2}, "with boundaries that limit free paths to 20 nm, at 300 K": {"pure": 23.3, "with_defects": 19.5}, "with boundaries that limit free paths to 100 nm, at 300 K": {"pure": 59.0, "with_defects": 43.8}, "with boundaries that limit free paths to 1000 nm, at 300 K": {"pure": 118, "with_defects": 83.7}}, "below_which_half_of_the_heat_is_carried_by_relaxation_times_at_300_K": {"frequency_THz": {"pure": 4.9}, "free_path_nm": {"pure": 210}}, "mean_scattering_rates_of_phonons_at_300_K_per_ns": {"2 THz": {"by_the_defects": 0.52, "by_their_mass_alone": 0.056, "by_their_bonds_alone": 0.55, "in_the_pure_crystal": 7.8}, "3 THz": {"by_their_mass_alone": 0.34, "by_their_bonds_alone": 4.5, "in_the_pure_crystal": 17}, "4 THz": {"by_the_defects": 4.1, "by_their_mass_alone": 0.77, "by_their_bonds_alone": 5.3, "in_the_pure_crystal": 21}, "6 THz": {"by_the_defects": 25, "by_their_mass_alone": 4.6, "by_their_bonds_alone": 32, "in_the_pure_crystal": 45}, "8 THz": {"by_the_defects": 63, "by_their_mass_alone": 16, "by_their_bonds_alone": 60, "in_the_pure_crystal": 66}, "12 THz": {"by_the_defects": 89, "by_their_mass_alone": 25, "by_their_bonds_alone": 79, "in_the_pure_crystal": 110}}}, "lowest_resonance": "none up to 13 THz, below which over 90% of the pure crystal's heat is carried", "the_guest's_neighbours": [{"to": "3 N", "distance_Å": 1.6, "stretching_constant_eV_per_Å2": 5.9}, {"to": "1 N"}], "Si's_neighbours_in_the_pure_crystal": [{"to": "4 N", "stretching_constant_eV_per_Å2": 15.6}], "principal_stiffnesses_against_moving_that_atom_alone_eV_per_Å2": {"B": [14.1, 21.4, 21.7], "Si in the pure crystal": [31.8, 35.1, 37.2]}}}, "structure": {"host": {"cell_in_Å": {"r²SCAN": {"a": 7.605, "c": 2.906}, "HSE06": {"a": 7.598, "c": 2.902}, "PBEsol": {"a": 7.626, "c": 2.911}}, "sites_in_r²SCAN": [["Si", "6h", 0.1754, 0.406, 0.25], ["N", "2c", 0.3333, 0.6667, 0.25], ["N", "6h", 0.3303, 0.299, 0.25]], "starting_structure": "a measured one from the Crystallography Open Database"}, "the_guest's_place_in_r²SCAN_as_fractions_of_the_cell": [0.171, 0.389, 0.25], "nearby_atoms_in_r²SCAN_in_Å_from_the_guest_with_x_along_a_and_y_in_the_plane_of_a_and_b": [["B", 0.0, 0.0, 0.0], ["N", 1.47, -0.56, 0.0], ["N", -0.77, -0.37, 1.34], ["N", -0.77, -0.37, -1.34], ["N", 0.16, 1.71, 0.0], ["Si", -0.02, 0.1, -2.83], ["Si", -0.02, 0.1, 2.83], ["Si", 2.35, -1.03, 1.42], ["Si", 2.35, -1.03, -1.42], ["Si", -2.18, -1.38, 1.42], ["Si", -2.18, -1.38, -1.42], ["Si", 1.79, 2.47, 0.0], ["Si", -1.23, 2.84, 0.0], ["N", -2.64, 1.86, 0.0], ["N", -2.21, -2.37, 0.0], ["N", 1.56, -0.59, 2.9], ["N", 1.56, -0.59, -2.9], ["N", 0.19, 1.83, -2.82], ["N", 0.19, 1.83, 2.82]]}, "notes": {"on all the methods": ["These values are for this defect alone, spread at random, with no clusters or precipitates. The higher concentrations may be far more than the crystal can dissolve.", "Scattering by the defect's spin, or by its hopping between equivalent distortions, is left out.", "Spin–orbit coupling is left out.", "In r²SCAN, the added resistivity at 1e20 per cm³ changes by 0.8% without the finest mesh of wavevectors, by relaxation times, and by 5.3% if the second neighbours' own force constants come from the strain alone.", "Our conductivity of pure β-Si3N4 is about twice the measured one in r²SCAN and HSE06, and 1.5 times in PBEsol. Li and others (1999) found 69 W/(m K) across c and 180 along it, in single grains of a ceramic, and Tatsumi, Togo and Tanaka (arXiv:1612.08480), who quote that, calculated nearly the same. We haven't explained the gap, though fresh force constants in PBEsol gave our own value again within 5%. So our conductivities, and the shares by which defects lower them, may be much too high.", "The pure crystal's own force constants and scattering rates were calculated once beforehand, in 600 core-hours, which the runs below leave out."], "on PBEsol": ["Its highest filled level lies only 0.13 eV below the lowest empty one of that spin. The force constants are sensitive to that gap, and phonons may also scatter by exciting the electrons, which is left out."]}, "run_times": ["r²SCAN relaxation in VASP (84 atoms): 552 s on 16 vCPUs (AMD EPYC).", "r²SCAN force constants in VASP, 4 runs (84 atoms): 1,167 to 1,362 s each on 16 vCPUs (AMD EPYC).", "the change in the force constants, and the supercell's stability, 4 runs: 2 to 3 s each on 4 vCPUs (AMD EPYC).", "r²SCAN relaxation in VASP (210 atoms): 2,072 s on 32 vCPUs (AMD EPYC).", "r²SCAN force constants in VASP, 6 runs (210 atoms): 1,875 to 3,805 s each on 32 vCPUs (AMD EPYC, Intel Xeon).", "the T-matrix, and the Boltzmann equation in phono3py, 3 runs: 173 to 273 s each on 16 vCPUs (AMD EPYC, Intel Xeon).", "the scattering's phase shifts, for any resonances, 3 runs: 50 to 56 s each on 16 vCPUs (AMD EPYC).", "HSE06 relaxation in VASP (84 atoms): 723 s on 32 vCPUs (AMD EPYC).", "HSE06 single point, with the orbitals' phases, in VASP (84 atoms): 306 s on 32 vCPUs (Intel Xeon).", "HSE06 force constants in VASP, 3 runs (84 atoms): 1,730 to 1,894 s each on 32 vCPUs (AMD EPYC, Intel Xeon).", "PBEsol relaxation in VASP (84 atoms): 560 s on 16 vCPUs (AMD EPYC).", "PBEsol force constants in VASP (84 atoms): 1,958 s on 16 vCPUs (AMD EPYC)."]}